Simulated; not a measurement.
{"property": "how strain changes a hop's barrier", "host": "θ-Al2O3", "formula": "Al2O3", "defect": "an interstitial He", "symbol": "He_i", "method": "Plane-wave PAW DFT, in a supercell of 190 sites with one k-point away from Γ, Gaussian smearing of 0.01 eV and no symmetry, at 0 K and without vibrations, dispersion or spin–orbit coupling. The starts are the lowest form and the highest saddle of the lowest path for long-range travel that a search with elastic bands had found in r²SCAN, without strain and with an older build. r²SCAN relaxed the atoms to 0.005 eV/Å without strain, and to 0.01 at each strain of the series. The saddle, to twice those forces, came from a minimum-mode search that tested its curvature and order once but not its ends, and was mostly followed by relaxations across that mode and our own Newton steps along it. HSE06 and PBEsol each moved the atoms again, without strain. Each method has its own lattice and elastic constants, and its cutoff's middle is 570 eV in r²SCAN, 510 eV in HSE06 and 510 eV in PBEsol. Each relaxed cell was searched for lower electronic states. A strained one starts from the unstrained structure and magnetic order, so another form may come lower under strain. Dipoles come from the stress less the perfect supercell's, averaged over the defect's own symmetry.", "known_error": "This kind missed its check against measurements. The main methods missed five measured migration volumes, all small, by 93% of their mean size on average. Only one was in a host with a gap, germanium, where r²SCAN has the right sign but over twice the size. No saddle's anisotropy was checked. A migration volume can depend on the supercell's size, mostly in oxides and Ge. In r²SCAN a larger supercell changed 13 of 77 migration volumes by over 10% and 0.5 Å³, with a median of 19% among those. Ten of them were among the 32 in oxides, and two among the five in Ge.", "definitions": "Strain and stress are positive in tension. The conventional cell's a lies along x and its b in the plane of x and y, and tensors are listed as xx, yy, zz, yz, xz and xy. The elastic dipole is minus the formation energy's slope in the strain, with the atoms' chemical potentials fixed. The relaxation volume is that energy's slope in the pressure, where 1 Å³ is 6.24 meV/GPa. It's the crystal's change of volume at a fixed number of sites. An atom's listed neighbours are only its nearest, and may leave out bonds that are over about a tenth longer. The barrier is the saddle's energy over the lowest form's, which needn't lie beside it, and leaves out the defect's formation. The migration dipole is the saddle's less the mean over the lowest form's orientations, and a positive migration volume means that pressure raises the barrier. Under biaxial strain the crystal is a film on the named plane with a free face, and under uniaxial stress a bar along the named direction with free sides, both by linear elasticity.", "notes": ["This charge needn't be the stable one at a given Fermi level.", "Without strain, one such path runs only along one line, or any equivalent one, and the search found none as low that spreads further.", "At a biaxial strain of -2% in r²SCAN, the saddle may have changed its form, as an atom moved 0.40 Å."], "host_crystal": {"space_group": "C2/m", "a_b_c_Å": {"r²SCAN": [11.809, 2.91, 5.621], "HSE06": [11.802, 2.908, 5.615], "PBEsol": [11.814, 2.919, 5.635]}, "β_in_r²SCAN_degrees": 104.1, "volume_per_atom_Å3": {"r²SCAN": 9.37, "HSE06": 9.35, "PBEsol": 9.42}, "bulk_modulus_GPa": {"r²SCAN": 203, "HSE06": 203, "PBEsol": 190}, "elastic_constants_in_r²SCAN_GPa": {"C11": 298, "C12": 123, "C13": 147, "C15": -30, "C22": 428, "C23": 71, "C25": 16, "C33": 444, "C35": 17, "C44": 83, "C46": 23, "C55": 113, "C66": 133}, "band_gap_eV": {"r²SCAN": 5.57, "HSE06": 6.6, "PBEsol": 4.55}, "gap_under_pressure_meV_per_GPa": {"r²SCAN": 44.9, "HSE06": 45.4, "PBEsol": 44.9}}, "lowest_form": {"charge": 0, "net_spin_μB": 0, "structure_in_r²SCAN": {"point_group_within_0.1_Å": "m", "in_words": "One He lies between the sites, with 2 Al at 1.91 Å, 1 O at 1.93 Å and 5 O at 2.12 to 2.19 Å.", "nearest_atoms_Å": ["He 0.00 0.00 0.00", "Al 1.15 1.47 0.40", "Al 1.15 -1.47 0.40", "O -1.92 0.00 -0.14", "O 0.75 1.48 -1.32", "O 0.75 -1.48 -1.32", "O -0.19 1.47 1.62", "O 2.08 0.00 0.69", "O -0.19 -1.47 1.62"]}, "Bader_charges_and_volumes_in_r²SCAN": "He -0.07 e and 4.3 Å³; the perfect host's Al +2.59 e and 3.3 Å³; the perfect host's O -1.73 e and 13.4 Å³", "elastic_dipole_eV": {"r²SCAN": [7.9, 5.0, 2.7, 0.0, 0.0, 0.0], "HSE06": [7.9, 5.1, 2.7, 0.0, 0.0, 0.0], "PBEsol": [7.7, 5.0, 2.4, 0.0, 0.1, 0.0]}, "relaxation_volume_Å3": {"r²SCAN": 4.4, "HSE06": 4.5, "PBEsol": 4.7}}, "saddle": {"charge": 0, "net_spin_μB": 0, "structure_in_r²SCAN": {"point_group_within_0.1_Å": "-1", "in_words": "One He lies between the sites, with 2 O at 1.88 Å and 2 Al at 2.17 Å. The host's other largest moves are O by 0.37 Å and O by 0.37 Å.", "nearest_atoms_Å": ["He 0.00 0.00 0.00", "O 1.57 -0.81 -0.64", "O -1.57 0.81 0.64", "Al 1.70 -0.76 1.12", "Al -1.70 0.76 -1.12"]}, "Bader_charges_and_volumes_in_r²SCAN": "He -0.06 e and 5.0 Å³", "elastic_dipole_eV": {"r²SCAN": [12.1, 8.4, 3.5, 1.5, -2.9, -4.9], "HSE06": [12.0, 8.5, 3.5, 1.4, -2.7, -4.7], "PBEsol": [11.5, 8.4, 3.2, 1.5, -2.4, -4.4]}, "relaxation_volume_Å3": {"r²SCAN": 6.8, "HSE06": 6.8, "PBEsol": 7.1}}, "hop": {"largest_moves_between_its_ends": "He by (1.0, 1.4, 1.4) Å", "barrier_eV": {"r²SCAN": 0.85, "HSE06": 0.81, "PBEsol": 0.79}, "migration_dipole_eV": {"r²SCAN": [4.3, 3.4, 0.9, 1.5, -2.9, -4.9], "HSE06": [4.1, 3.4, 0.9, 1.4, -2.7, -4.7], "PBEsol": [3.8, 3.4, 0.8, 1.5, -2.5, -4.4]}, "migration_volume_Å3": {"r²SCAN": 2.4, "HSE06": 2.3, "PBEsol": 2.4}, "slopes_of_the_barrier": {"meV_per_%_of_biaxial_strain": {"(0 0 1)": {"r²SCAN": -67, "HSE06": -65, "PBEsol": -61}}, "meV_per_%_of_strain_under_uniaxial_stress": {"[1 0 0]": {"r²SCAN": -22, "HSE06": -21, "PBEsol": -18}}}, "classical_rates_with_an_assumed_prefactor_of_1e13_per_s": {"at_400_°C": {"log10_of_hops_per_s": {"r²SCAN": 6.6, "HSE06": 6.9, "PBEsol": 7.1}, "factor_at_1_GPa_of_pressure": {"r²SCAN": 0.77, "HSE06": 0.78, "PBEsol": 0.77}, "range_of_the_methods_in_decades": 0.5}}}, "agreement_of_the_methods": "Each of the defect's volumes and slopes has 3 methods. Of the 5 that aren't close to zero, they agree on every sign, and their range is a median 6% of the largest size.", "series_in_r²SCAN": {"hydrostatic_pressure": {"volume_change_%": [-1.5, 0.0, 1.5], "pressure_GPa": [3.14, 0.0, -2.97], "lowest_form": {"change_in_formation_energy_meV": [86, 0, -82], "mean_distance_from_He_to_its_2_nearest_Al_Å": [1.894, 1.909, 1.925]}, "saddle": {"change_in_formation_energy_meV": [133, 0, -126], "mean_distance_from_He_to_its_2_nearest_O_Å": [1.865, 1.876, 1.886]}, "barrier_eV": [0.897, 0.851, 0.807]}, "biaxial_strain_on_(0 0 1)": {"strain_%": [-2.0, -1.0, 0.0, 1.0, 2.0], "stress_GPa": [-8.51, -4.3, 0.0, 4.27, 8.45], "volume_change_per_unit_strain": 1.5, "lowest_form": {"change_in_formation_energy_meV": [259, 122, 0, -110, -212], "mean_distance_from_He_to_its_2_nearest_Al_Å": [1.85, 1.879, 1.909, 1.94, 1.972]}, "saddle": {"change_in_formation_energy_meV": [383, 188, 0, -175, -336], "mean_distance_from_He_to_its_2_nearest_O_Å": [1.852, 1.864, 1.876, 1.89, 1.905]}, "barrier_eV": [0.975, 0.916, 0.851, 0.787, 0.727]}, "uniaxial_stress_along_[1 0 0]": {"strain_%": [-1.0, 0.0, 1.0], "stress_GPa": [-2.09, 0.0, 2.14], "volume_change_per_unit_strain": 0.45, "lowest_form": {"change_in_formation_energy_meV": [61, 0, -55], "mean_distance_from_He_to_its_2_nearest_Al_Å": [1.901, 1.909, 1.918]}, "saddle": {"change_in_formation_energy_meV": [81, 0, -78], "mean_distance_from_He_to_its_2_nearest_O_Å": [1.872, 1.876, 1.88]}, "barrier_eV": [0.87, 0.851, 0.828]}}, "run_times": ["r²SCAN relaxation and search for lower states of the perfect supercell, in the DFT code (190 atoms): 121 s on 8 vCPUs (AMD EPYC).", "r²SCAN relaxation and search for lower states, in the DFT code (191 atoms): 188 s on 8 vCPUs (AMD EPYC 9755).", "r²SCAN relaxations and searches for lower states under strain of the perfect supercell, in the DFT code, 3 runs (190 atoms): 175 to 450 s each on 8 vCPUs (AMD EPYC).", "r²SCAN relaxations and searches for lower states under strain, in the DFT code (191 atoms): 896 s on 8 vCPUs (AMD EPYC 9755).", "r²SCAN saddle search and search for lower states, in the DFT code (191 atoms): 649 s on 8 vCPUs (AMD EPYC 9755).", "r²SCAN saddle searches and searches for lower states under strain, in the DFT code (191 atoms): 1,985 s on 8 vCPUs (AMD EPYC 9755).", "HSE06 relaxation and search for lower states of the perfect supercell, in the DFT code (190 atoms): 25 s on one H200.", "HSE06 relaxation and search for lower states, in the DFT code (191 atoms): 27 s on one H100.", "HSE06 saddle search and search for lower states, in the DFT code (191 atoms): 27 s on one H100.", "PBEsol relaxation and search for lower states of the perfect supercell, in the DFT code (190 atoms): 55 s on 8 vCPUs (AMD EPYC).", "PBEsol relaxation and search for lower states, in the DFT code (191 atoms): 88 s on 8 vCPUs (AMD EPYC 9755).", "PBEsol saddle search and search for lower states, in the DFT code (191 atoms): 133 s on 8 vCPUs (AMD EPYC 9755)."]}